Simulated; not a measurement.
{"formula": "Fe4Rh5Ir4", "space_group": "I4/m", "property": "magnetic ground state among collinear orders", "method": {"name": "r²SCAN", "program": "dft", "known_error": "On metals of V to Ni other than oxides and halides in our tests, it told rightly whether a magnet has a net moment or is an antiferromagnet in 82 of 96, made strong magnets' net moments 14% too large on average, and gave moments to 13 of 22 that have no magnetic order. Its competing phases and elements may have used any of our builds. Put on one zero, their energies agreed within 0.13 meV per atom in nine of ten, but about one magnetic run in fifty ended in another state."}, "notes": ["The moments are spins alone, and a site's is that within a sphere whose radius is about 0.4 of its atom's shortest bond.", "A label such as Rh2 counts that element's sites, in the structure's order.", "The values with spin–orbit coupling rest on a further run, with no atom moved and the spins started along c. All the others leave it out.", "r²SCAN puts the magnetic metals Cr, Fe and Co too low in energy beside many of their compounds, so one that has been made can seem unstable, most of all where that element is among its competing phases.", "Plain r²SCAN's moments in the antiferromagnetic metals that we tested were about right where the measured ones are large, but 1 to 2 μB too high where those are about 2 μB or less. Plain r²SCAN also gives moments, small or large, to many metals that have no magnetic order."], "caution": "Some of these results are doubtful; see the notes after them.", "structure": {"cell": {"a": 9.592, "c": 3.826}, "sites": [["Fe", "8h", 0.1464, 0.2274, 0], ["Rh", "2a", 0, 0, 0], ["Rh", "8h", 0.3085, 0.4537, 0], ["Ir", "8h", 0.0834, 0.6139, 0]], "relaxed_in": "r²SCAN", "starting_structure": "a calculated one from the Alexandria database"}, "values": {"magnetic_order": "antiferromagnetic", "kind_of_order_is_decided_in_this_method": true, "net_moment_μB_per_formula_unit": 0.0, "site_moments_μB": {"Fe": [3.26, -3.26], "Rh2": [0.37, -0.37, 0.12, -0.12], "Ir": [0.24, -0.24, 0.15, -0.15]}, "with_spin_orbit": {"sizes_of_spin_moments_μB": {"Fe": 3.25, "Rh": {"from": 0.0, "to": 0.36}, "Ir": 0.17}}, "without_it_on_the_same_k_points": {"sizes_of_spin_moments_μB": {"Fe": 3.26, "Rh": {"from": 0.0, "to": 0.37}, "Ir": 0.19}}, "list_of_orders": [{"order": "the ground state's order (spins opposed in none of the Fe–Fe pairs at 2.76 Å, half at 3.68 Å and none at 3.82 Å)", "energy_meV_per_magnetic_atom": -32}, {"order": "spins opposed in half of the Fe–Fe pairs at 2.76 Å, none at 3.68 Å and all at 3.82 Å", "energy_meV_per_magnetic_atom": -30}, {"order": "spins opposed in all of the Fe–Fe pairs at 2.76 Å, all at 3.68 Å and none at 3.82 Å", "energy_meV_per_magnetic_atom": -17.8}, {"order": "spins opposed in half of the Fe–Fe pairs at 2.76 Å, half at 3.68 Å and all at 3.82 Å", "energy_meV_per_magnetic_atom": -4.8}, {"order": "parallel spins", "energy_meV_per_magnetic_atom": 0}]}, "ground_state": {"method": "r²SCAN", "program": "dft", "energy_above_hull_meV_per_atom": 63}, "notes_on_the_results": {"notes": ["By their coarse meshes of k-points, the list's energies can be several meV off.", "Spins are parallel out to 2.79 Å, and opposed in half of the Fe–Fe pairs at 3.67 Å and in none at 3.83 Å.", "This is the lowest state found from 12 collinear starts. The list's distances and energies, per Fe, are from rougher runs with fewer k-points, on the structure relaxed from parallel spins. With the two compared states relaxed and with the full k-points, this state lies 35 meV per Fe below parallel spins. The list leaves out further states, from +2.0 up.", "In its magnetic order, a distortion strains the crystal by up to 0.2%, which is averaged out in the structure that is given."]}}